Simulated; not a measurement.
{"formula": "MnGeTe4", "space_group": "P2/m", "property": "relaxed structure and formation energy", "method": {"name": "r²SCAN+rVV10", "program": "dft", "known_error": "On layered crystals in our tests, it missed measured formation enthalpies by 0.08 eV per atom and volumes by 1.9% on average. Its competing phases and elements may have used any of our builds. Put on one zero, their energies agreed within 0.13 meV per atom in nine of ten, but about one magnetic run in fifty ended in another state."}, "notes": ["A learned potential took the relaxation's first steps, and DFT finished it. No distortion of lower symmetry was looked for, except any that an order of spins or orbitals brings, so the crystal may be unstable against one.", "The values with spin–orbit coupling rest on a further run, with no atom moved and the spins started along c. All the others leave it out.", "The hull is built from a list of measured and predicted phases of these elements, in the same method. Most of those were relaxed by a learned potential and then loosely by DFT, which in a few left the potential's cell as it was.", "In our tests the cohesive energies of 22 transition metals missed by 0.4 eV per atom on average, and a compound carries its elements' errors in proportion.", "The states at the Fermi level are averaged over about 0.1 eV.", "A label such as Te1 counts that element's sites, in the structure's order.", "Our list of phases has no other structure of this formula, so none was compared.", "r²SCAN+rVV10 can give a metal moments that are too large, or that the real one lacks, and can choose the wrong order."], "structure": {"cell": {"a": 6.693, "b": 3.784, "c": 6.915, "beta": 110.08}, "sites": [["Mn", "1a", 0, 0, 0], ["Ge", "1f", 0, 0.5, 0.5], ["Te", "2m", 0.2554, 0, 0.7732], ["Te", "2n", 0.25, 0.5, 0.2438]], "relaxed_in": "r²SCAN+rVV10", "before_relaxation": {"source": "a calculated one from the Alexandria database", "space_group": "P2/m", "cell": {"a": 6.747, "b": 3.77, "c": 7.032, "beta": 110.67}, "sites": [["Mn", "1a", 0, 0, 0], ["Ge", "1f", 0, 0.5, 0.5], ["Te", "2m", 0.2554, 0, 0.7871], ["Te", "2n", 0.2426, 0.5, 0.2405]]}}, "values": {"formation_energy_eV_per_atom": -0.162, "energy_above_hull_meV_per_atom": 66, "cohesive_energy_eV_per_atom": 3.09, "band_gap_eV": 0.0, "states_at_fermi_level_per_eV_per_atom": 0.51, "unenhanced_sommerfeld_coefficient_mJ_per_K2_per_mol_of_atoms": 1.19, "density_g_per_cm3": 6.44, "volume_Å3_per_atom": 27.41, "magnetic_order": "ferromagnetic", "kind_of_order_is_decided_in_this_method": true, "net_moment_μB_per_formula_unit": 2.85, "formation_energy_with_spin_orbit_eV_per_atom": -0.169, "band_gap_with_spin_orbit_eV": 0.0, "states_at_fermi_level_with_spin_orbit_per_eV_per_atom": 0.5, "dimensions_of_bonding": 2, "is_polar": false, "nearest_neighbours_Å": {"Mn–Te": 2.69, "Ge–Te": 2.8}, "neighbours": {"Mn": "6 Te (2 at 2.69 and 4 at 2.70 Å) [MnTe₆ octahedron]", "Ge": "6 Te (4 at 2.80 and 2 at 2.82 Å) [GeTe₆ octahedron, angles 85 to 95°]", "Te1": "1 Mn at 2.69 Å and 2 Ge at 2.80 Å", "Te2": "2 Mn at 2.70 Å and 1 Ge at 2.82 Å"}, "shortest_distances_of_other_pairs_Å": {"Mn–Mn": 3.78, "Ge–Ge": 3.78, "Mn–Ge": 3.94}, "lowest_mixture_of_other_formulas": [{"formula": "MnTe2", "space_group": "P-3m1", "share_of_atoms": 0.5, "formation_energy_eV_per_atom": -0.41, "structure_is_by_analogy": true}, {"formula": "GeTe", "space_group": "R-3m", "share_of_atoms": 0.333, "formation_energy_eV_per_atom": -0.069, "structure_is_from": "Alexandria"}, {"formula": "Te", "share_of_atoms": 0.167}], "energy_above_that_mixture_meV_per_atom": 66}, "notes_on_the_results": {"notes": ["Through its 6 Te, Mn shares edges with 2 Mn and 4 Ge. Through its 6 Te, Ge shares edges with 4 Mn and 2 Ge.", "The strongest bonds, judged by their lengths, form layers, and the shortest contact between those is Te–Te at 3.68 Å.", "The formation energy is relative to antiferromagnetic δ-Mn (lower in r²SCAN+rVV10 than its usual form), diamond Ge and trigonal Te.", "The MnTe₂ in the mixture lies 5 meV per atom below a measured form, which is in space group Pa-3 (COD 1011352)."]}, "run_times": {"relaxation_and_ground_state": ["The learned potential PET-OMat, first guess at the structure, which DFT may not use (6 atoms): 11 s on 4 vCPUs (AMD EPYC).", "r²SCAN+rVV10 single point (6 atoms, 54 k-points, spin-polarised): 8 s on 4 vCPUs (Intel Xeon).", "r²SCAN+rVV10 single point, 15 runs (spin-polarised, light settings): from 6 s (6 atoms, 280 k-points) to 25 s (24 atoms, 72 k-points) on 16 vCPUs (Intel Xeon), summing to 3.6 min.", "r²SCAN+rVV10 relaxation, 7 runs (spin-polarised): from 36 s (6 atoms, 640 k-points, 7 steps) to 7.2 min (24 atoms, 60 k-points, 6 steps) on 16 vCPUs (Intel Xeon), summing to 13 min.", "r²SCAN+rVV10 single point with band energies (6 atoms, 640 k-points, bands at 384 k-points, spin-polarised): 49 s on 16 vCPUs (Intel Xeon).", "r²SCAN+rVV10 single point with density of states (6 atoms, 128 k-points, 1,024-point k-mesh for the density of states, spin-polarised): 23 s on 16 vCPUs (Intel Xeon).", "r²SCAN+rVV10+SOC single point with density of states (6 atoms, 128 k-points, 1,024-point k-mesh for the density of states): 1.9 min on 16 vCPUs (Intel Xeon).", "Together these used 5.3 vCPU-hours."]}}